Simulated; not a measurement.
{"formula": "Zr5AuIn4", "space_group": "P4/mmm", "property": "orbital make-up of the electronic states", "method": {"name": "r²SCAN, with Löwdin's projections of the states", "program": "our DFT code", "known_error": "In our tests on 61 crystals, our DFT code and VASP agreed within 0.05 eV on a centre and 1 point on a share nine times in ten, but another choice of orbitals often changes a share by 10 to 60% of itself, and typically moves a centre by 0.1 eV, or by 0.3 for an early metal's d and 0.7 for a metal's p."}, "notes": ["Our DFT code projects the states on free atoms' orbitals, made orthogonal by Löwdin's method, and our own script averages over energy, so counts and shares are approximate.", "A shell's centre is the mean energy of the middle 80% of its filled states, over all its element's atoms, and its marks are the means around their 10% and 90% points. Its count includes its share of the bonds, so a formally empty shell has one too.", "Energies are from the Fermi level, and states are counted down to −12 eV, or −17 for Zr 4d, In 5s and In 5p. A shell may have gaps between its marks, so its centre is a mean and needn't be a level. Weight in a distant band can pull a mark far out, and the centre too.", "Densities of states are of both spins, and are converged to about 5%, except beside narrow peaks and in dips. Those at the Fermi level are averaged over about 0.1 eV, so beside a steep edge they take in its tail.", "The rest of the states lies in shells that aren't named, such as most elements' outer s, or in no orbital, as between the atoms. Most metals' empty p shells aren't projected on, so their neighbours' counts and shares take in part of that weight.", "These states are calculated without spin–orbit coupling, which would split Au 5d and In 5p."], "structure": {"cell": {"a": 3.142, "c": 21.702}, "sites": [["Zr", "1a", 0, 0, 0], ["Zr", "2g", 0, 0, 0.205], ["Zr", "2g", 0, 0, 0.409], ["Au", "1d", 0.5, 0.5, 0.5], ["In", "2h", 0.5, 0.5, 0.1024], ["In", "2h", 0.5, 0.5, 0.307]], "relaxed_in": "r²SCAN", "starting_structure": "a calculated one from the Alexandria database"}, "values": {"filled_shells": {"Zr 4d": {"electrons_per_atom": 3.1, "centre_eV": -1.69, "lower_mark_eV": -5.2, "upper_mark_eV": -0.3}, "Au 5d": {"electrons_per_atom": 9.5, "centre_eV": -5.22, "lower_mark_eV": -6.1, "upper_mark_eV": -3.8}, "In 5s": {"electrons_per_atom": 1.1, "centre_eV": -6.18, "lower_mark_eV": -8.3, "upper_mark_eV": -3.1}, "In 5p": {"electrons_per_atom": 2.3, "centre_eV": -2.8, "lower_mark_eV": -6.6, "upper_mark_eV": -0.9}}, "states_at_the_fermi_level_per_eV_per_atom": 0.55, "mean_states_per_eV_per_atom_in_ranges_from_the_fermi_level": {"−1.5 to 0 eV": 0.75, "−0.3 to 0 eV": 0.55, "0 to 0.3 eV": 0.64, "0 to 1.5 eV": 0.59}, "shares_at_the_fermi_level_percent": {"Zr 4d": 79, "In 5p": 9, "In 5s": 2, "Au 5d": 2, "the rest": 8}, "states_at_the_fermi_level_per_eV_per_atom_of_its_element": {"Zr 4d": 0.87, "Au 5d": 0.1, "In 5s": 0.026, "In 5p": 0.13}}, "ground_state": {"method": "r²SCAN", "program": "our DFT code", "energy_above_hull_meV_per_atom": 7, "magnetic_order": "none"}, "notes_on_the_results": {"notes": ["Within 1.5 eV of the Fermi level the density of states, per eV and atom and averaged over about 0.1 eV, is highest (1.07) at −0.75 eV. It stays above half of that from −1.33 to −0.12 eV. Within 1.5 eV of the Fermi level it is lowest (0.49) at −1.40 eV."]}, "run_times": {"this_property": ["Our DFT code, r²SCAN single point with density of states (10 atoms, 363 k-points, 1,323-point k-mesh for the density of states): 17 s on 16 vCPUs (AMD EPYC)."]}}